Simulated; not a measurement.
{"formula": "C12H36Br2P4Tc", "space_group": "I-42m", "property": "band gap and magnetic moments under pressure", "method": {"name": "r²SCAN+rVV10, from cells of slightly less and more volume with the shape and atoms relaxed, at 0 K", "program": "dft", "known_error": "In our tests of r²SCAN on nine mostly stiff crystals without moments, the gap's dE/d ln V was on average 1.0 eV from the measured one and its dE/dP 7 meV per GPa, though a soft crystal's error per GPa can be many times that, and those tests say nothing of a magnet's slopes."}, "notes": ["Its molecules, chains or layers are only weakly bound to one another, so the modulus, and any slope per GPa, is rough.", "The remaining notes are on the crystal's structure and ground state.", "Without a U, the gap in r²SCAN+rVV10 of a compound with moments on an open d shell can be several times too narrow.", "r²SCAN+rVV10 can choose the wrong magnetic order, or give one to a crystal that really has none."], "caution": "Some of these results are doubtful; see the notes after them.", "values": {"gap_slope_with_pressure_meV_per_GPa": -6.8, "gap_slope_with_log_volume_eV": 0.07, "least_direct_gap_slope_with_log_volume_eV": 0.07, "log_moment_slope_with_log_volume": null, "hydrostatic_bulk_modulus_GPa": 10.8}, "structure": {"cell": {"a": 9.357, "c": 11.96}, "sites": [["Tc", "2a", 0, 0, 0], ["C", "8i", 0.2338, 0.2338, 0.4138], ["C", "16j", 0.1262, 0.3347, 0.1164], ["P", "8i", 0.1795, 0.1795, 0.0326], ["H", "8i", 0.1549, 0.1549, 0.441], ["H", "16j", 0.05, 0.4006, 0.0714], ["H", "16j", 0.0754, 0.2965, 0.1928], ["H", "16j", 0.1008, 0.2803, 0.6378], ["H", "16j", 0.1813, 0.3141, 0.3621], ["Br", "4e", 0, 0, 0.2187]], "relaxed_in": "r²SCAN+rVV10", "starting_structure": "a measured one from the Crystallography Open Database"}, "ground_state": {"method": "r²SCAN+rVV10", "program": "dft", "energy_above_hull_meV_per_atom": 39, "band_gap_eV": 0.76, "magnetic_order": "ferromagnetic", "kind_of_order_is_decided_in_this_method": false}, "notes_on_the_results": {"notes": ["With 2% less and more volume (steps of 0.02 in ln V), and the shape and atoms relaxed, in the same magnetic order, the pressure changes by +0.24 and −0.19 GPa, which is a bulk modulus of 10.8 GPa. Each 1% of volume changes a by 0.32% and c by 0.36%.", "The r²SCAN+rVV10 gap changes by −1 meV when squeezed and by +2 meV when stretched, so dE/d ln V is 0.07 eV and dE/dP is −6.8 meV per GPa.", "The gap stays direct, so the least direct gap has nearly the same slope.", "The moments are too weak for a slope, at 0.022 μB per atom. From the squeezed cell to the stretched one, the integral of the spin density's size is 0.022, 0.022 and 0.022 μB per atom.", "Its elastic constants didn't settle whether the structure is mechanically stable, and these results are for it with its symmetry kept.", "A slope of under 1 eV in the volume is within the method's error, so even its sign is unsure.", "The remaining notes are on the crystal's structure and ground state.", "The magnetic order is undecided, since the lowest states are too close to rank with confidence.", "A distortion to a lower symmetry strains the crystal by up to 1.2% and shifts atoms by up to 0.09 Å, which is averaged out in the structure that is given."]}, "run_times": {"this_property": ["r²SCAN+rVV10 relaxation in a fixed cell, 8 runs (110 atoms, 45 k-points, spin-polarised): from 38 s (1 step) to 5.5 min (8 steps) on 16 vCPUs, summing to 22 min.", "r²SCAN+rVV10 single point, 3 runs (55 atoms, spin-polarised): from 15 s (72 k-points) to 53 s (75 k-points) on 16 vCPUs, summing to 83 s.", "r²SCAN+rVV10 single point with band energies, 3 runs (55 atoms, spin-polarised): from 46 s to 53 s (both of those: 75 k-points, bands at 36 k-points) on 16 vCPUs (Intel Xeon), summing to 2.5 min.", "Together these used 6.9 vCPU-hours."]}}